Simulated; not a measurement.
{"material": "amorphous SiO₂/largely crystalline HfO₂ with an oxide layer of 50% B and 50% V", "family": "dipole layers between amorphous silica and largely crystalline hafnia", "design": {"dopant": "B", "codopant": "V", "share": 50}, "added_cations_1e14_per_cm2": {"B": 3.63, "V": 3.63}, "method": "Learned potentials made this structure. NEP89 quenched the two films, and PET-MAD relaxed them, and then, with every mass set to 25 u, melted the middle of the stack at 5000 K, held it at 3200 K for 4.5 ps, cooled it to 1400 K in 9 ps and then to 100 K, and relaxed it. r²SCAN at 500 eV (PAW, Γ point, dipole correction) then relaxed it for up to 12 steps, towards 0.12 eV/Å. Atoms tagged 0 stayed where the potentials put them, and those tagged 2 moved as one body. The undoped stacks' and crystalline oxides' values were calculated beforehand in the DFT code, with the same PAW files. A threshold shift is the vacuum step of a blank, which is the same stack with a layer of HfO₂, less this stack's.", "check_against_measurements": "This method missed its check: for six elements, differences between mean shifts were 0.32 V off, where 0.25 was allowed and predicting no change gives 0.44. That supports a large change's direction, and not its size. The other quantities are unchecked. No measured shift was compared for B. No measured shift was compared for V.", "limits": "There is no silicon channel, gate metal or fixed charge, and the layer was put at the interface by hand. The potentials have no explicit long-range electrostatics. PET-MAD's energies favour large dipoles more than r²SCAN's do, so it probably exaggerates differences between layers. The slab's free faces can set its gap. The melt's height is fixed by an assumed volume for each oxide, which the added thickness mostly repeats.", "note": "This is one small glass. Its step scatters from glass to glass by 0.6 to 1.2 V, depending on the layer, so only the mean of many is a prediction. A state's shares are as the DFT code divides it among the atoms, and another division would give other shares.", "zero_of_the_shifts": "The blank only adds HfO₂ to HfO₂, which should shift nothing, yet its vacuum step lies 0.26 ± 0.05 V from that of the stack with no layer, for an unknown cause. So the zero of these shifts is unsure by about that much, and those from the blank were mostly more negative than the measured ones. This layer's mean shift is negative from the blank and positive from the stack with no layer, so the calculation doesn't show which way it moves a threshold.", "threshold_shift_of_all_cells_V": {"mean": -0.164, "standard_error": 0.074, "cells": 119, "mean_from_the_stack_with_no_layer": 0.111}, "r2SCAN": {"vacuum_step_hafnia_less_silica_eV": -0.801, "slab_gap_eV": 1.477, "highest_filled_state_shares": {"O": 0.96, "Si": 0.0, "Hf": 0.04, "B": 0.0, "V": 0.0}, "lowest_empty_state_shares": {"O": 0.27, "Si": 0.0, "Hf": 0.01, "B": 0.0, "V": 0.71}, "threshold_shift_V": -0.874, "largest_force_left_eV_per_angstrom": 0.075, "dopants": {"B": {"effective_coordination_number": 3.17, "oxygen_bond_angstrom": 1.39, "share_of_its_oxygens_on_Si": 0.25, "share_of_its_oxygens_on_Hf": 0.75}, "V": {"effective_coordination_number": 3.7, "oxygen_bond_angstrom": 1.699, "share_of_its_oxygens_on_Si": 0.21, "share_of_its_oxygens_on_Hf": 0.71}}, "Si_O_Si_bridges": 43, "oxygens_on_one_Si": 10, "O_O_bonds": 0}, "structure_from_the_learned_potentials": {"cell_angstrom": [10.5, 10.5, 29.0], "elements": "O O O Si O O O Si Si Si O O O O Si O O O O O O O O O O Si Si O O O Si Si O Si O O Si O O O Si Si Si O Si O O Si O O O O O O O O Si O Si O O Si Si O Si O Si Si O Si O O O Hf O O Hf O O Hf O O O Hf O O Hf Hf Hf O O Hf Hf O O O Hf Hf O O O O O O O Hf O Hf Hf Hf O O O O O O O Hf O O Hf O O Hf O Hf O O O Hf Hf O Hf O O O O O O O O Hf Hf O B O O O B O O B O O O V V O O O O O O O B V O V", "tags": "100111011010110110000010100110101110001000001010011100100010110000110111221221111112122221112211212222122111121212221111221121111111212112222121111111111111111111111111", "positions_angstrom": [[8.343, 9.237, 14.065], [8.244, 7.063, 5.035], [1.873, 1.411, 6.854], [2.743, 5.019, 11.104], [8.791, 5.585, 17.61], [2.064, 5.997, 9.999], [1.326, 9.439, 7.123], [6.961, 6.361, 11.038], [9.772, 2.635, 9.452], [7.905, 9.722, 8.33], [6.872, 1.115, 11.796], [9.821, 8.393, 6.313], [7.797, 7.038, 12.426], [1.949, 3.869, 11.961], [4.308, 3.884, 6.244], [0.264, 2.035, 12.987], [5.8, 2.696, 9.929], [9.495, 9.501, 8.66], [7.973, 9.884, 5.12], [5.726, 4.216, 5.52], [7.394, 2.097, 5.387], [3.8, 10.243, 7.348], [6.616, 7.882, 14.91], [7.485, 3.846, 7.437], [7.572, 5.967, 9.527], [7.238, 3.66, 5.824], [0.405, 1.994, 6.604], [0.573, 2.489, 10.354], [6.552, 4.918, 11.699], [1.698, 5.361, 7.59], [4.301, 7.53, 11.888], [2.68, 9.256, 7.971], [3.82, 4.142, 10.31], [3.115, 10.314, 10.888], [8.544, 1.762, 9.965], [7.784, 0.582, 7.45], [1.443, 4.853, 6.06], [3.001, 4.612, 5.549], [4.58, 0.489, 10.835], [8.394, 4.509, 5.045], [8.338, 4.94, 8.295], [3.43, 1.327, 7.244], [1.965, 6.646, 8.529], [0.536, 7.417, 8.586], [8.007, 7.637, 13.953], [4.382, 4.26, 7.847], [9.336, 4.181, 9.306], [0.031, 8.687, 7.716], [7.431, 8.528, 7.292], [2.445, 9.853, 9.476], [3.386, 8.835, 11.563], [5.6, 7.262, 10.877], [0.649, 3.451, 5.967], [0.347, 5.81, 5.256], [7.291, 9.942, 9.804], [4.195, 2.248, 6.156], [9.213, 5.822, 5.572], [9.158, 5.789, 7.198], [5.511, 1.732, 11.226], [9.852, 1.128, 5.723], [5.393, 2.298, 16.083], [1.289, 2.339, 11.788], [8.248, 0.815, 5.896], [3.086, 7.684, 7.911], [8.273, 8.459, 5.877], [10.147, 2.132, 7.999], [9.517, 6.593, 16.595], [4.49, 3.289, 9.152], [3.798, 1.894, 8.716], [8.04, 0.507, 10.84], [2.236, 0.98, 11.63], [3.474, 6.139, 12.015], [9.281, 0.85, 21.689], [5.357, 9.687, 22.39], [7.672, 1.052, 14.678], [4.084, 2.544, 23.587], [5.556, 6.007, 22.077], [7.157, 3.717, 14.185], [9.681, 7.727, 21.418], [8.906, 4.26, 19.226], [2.37, 7.704, 14.009], [0.513, 6.064, 16.149], [7.266, 9.925, 16.836], [2.977, 7.57, 23.334], [4.428, 4.222, 18.335], [1.189, 4.22, 21.894], [5.45, 2.474, 22.047], [7.911, 0.807, 23.225], [0.519, 6.216, 21.877], [2.813, 0.027, 14.611], [0.27, 3.738, 15.685], [6.576, 9.797, 18.973], [2.737, 4.223, 23.197], [3.538, 9.525, 23.782], [9.096, 3.596, 21.3], [4.96, 5.928, 19.884], [0.118, 2.418, 22.154], [1.158, 9.06, 18.101], [6.156, 7.956, 22.879], [7.005, 5.795, 23.574], [3.943, 4.127, 21.552], [6.471, 4.193, 21.67], [2.253, 2.449, 19.805], [8.871, 9.328, 23.188], [1.282, 8.165, 22.424], [2.573, 6.9, 15.936], [5.015, 9.529, 20.245], [3.403, 0.801, 19.664], [5.92, 2.521, 18.277], [8.132, 7.429, 22.749], [10.251, 0.874, 15.649], [9.28, 2.477, 23.707], [1.927, 0.384, 17.606], [1.606, 2.553, 23.759], [1.707, 5.979, 23.638], [1.261, 0.561, 22.219], [2.489, 9.405, 19.705], [8.846, 7.577, 19.513], [9.152, 10.49, 11.816], [2.254, 6.119, 20.273], [10.368, 9.657, 21.626], [4.01, 7.597, 21.676], [7.417, 6.691, 20.994], [0.603, 2.153, 16.846], [6.294, 10.364, 23.965], [3.066, 4.318, 19.82], [1.329, 8.717, 16.02], [7.194, 1.187, 18.793], [7.899, 9.231, 20.251], [3.702, 7.738, 19.635], [3.61, 0.96, 16.218], [9.959, 5.789, 19.972], [8.043, 4.121, 23.072], [4.935, 2.234, 20.004], [6.574, 0.746, 21.66], [9.875, 7.878, 17.567], [10.371, 9.267, 19.615], [6.804, 2.56, 23.555], [9.435, 5.853, 23.085], [3.96, 0.748, 21.711], [4.162, 5.835, 23.596], [9.65, 0.551, 13.712], [2.836, 0.944, 23.358], [7.768, 2.943, 16.77], [5.253, 7.637, 14.592], [0.438, 9.545, 13.433], [2.373, 4.993, 15.487], [5.008, 7.835, 13.293], [6.049, 7.316, 17.921], [5.334, 10.287, 15.143], [4.955, 2.646, 12.486], [1.046, 4.812, 15.716], [10.129, 2.972, 18.426], [2.454, 7.463, 17.931], [4.446, 7.339, 15.591], [1.744, 9.206, 14.416], [6.986, 2.514, 15.428], [7.28, 7.842, 18.194], [4.883, 4.981, 13.926], [5.828, 6.023, 17.631], [8.875, 6.832, 15.073], [4.581, 0.724, 18.0], [2.541, 2.497, 16.38], [6.754, 4.259, 19.002], [5.538, 5.165, 18.722], [6.923, 9.882, 15.259], [5.054, 8.242, 18.133], [5.825, 4.09, 13.046]]}, "structure_after_r2SCAN": {"cell_angstrom": [10.5, 10.5, 29.0], "elements": "O O O Si O O O Si Si Si O O O O Si O O O O O O O O O O Si Si O O O Si Si O Si O O Si O O O Si Si Si O Si O O Si O O O O O O O O Si O Si O O Si Si O Si O Si Si O Si O O O Hf O O Hf O O Hf O O O Hf O O Hf Hf Hf O O Hf Hf O O O Hf Hf O O O O O O O Hf O Hf Hf Hf O O O O O O O Hf O O Hf O O Hf O Hf O O O Hf Hf O Hf O O O O O O O O Hf Hf O B O O O B O O B O O O V V O O O O O O O B V O V", "tags": "100111011010110110000010100110101110001000001010011100100010110000110111221221111112122221112211212222122111121212221111221121111111212112222121111111111111111111111111", "positions_angstrom": [[8.793, 8.77, 13.99], [8.244, 7.063, 5.035], [1.873, 1.411, 6.854], [2.81, 4.993, 11.076], [9.236, 4.954, 17.38], [2.1, 5.991, 10.001], [1.326, 9.439, 7.123], [7.064, 6.241, 10.972], [9.834, 2.636, 9.465], [7.905, 9.722, 8.33], [6.932, 1.108, 11.782], [9.821, 8.393, 6.313], [8.028, 6.774, 12.272], [2.003, 3.872, 11.973], [4.308, 3.884, 6.244], [0.379, 1.88, 12.897], [5.859, 2.658, 9.858], [9.495, 9.501, 8.66], [7.973, 9.884, 5.12], [5.726, 4.216, 5.52], [7.394, 2.097, 5.387], [3.8, 10.243, 7.348], [6.901, 7.507, 14.712], [7.485, 3.846, 7.437], [7.606, 5.942, 9.441], [7.238, 3.66, 5.824], [0.405, 1.994, 6.604], [0.684, 2.528, 10.309], [6.625, 4.787, 11.59], [1.698, 5.361, 7.59], [4.476, 7.481, 11.794], [2.68, 9.256, 7.971], [3.817, 4.052, 10.281], [3.216, 10.273, 10.853], [8.676, 1.715, 10.049], [7.784, 0.582, 7.45], [1.443, 4.853, 6.06], [3.001, 4.612, 5.549], [4.684, 0.429, 10.753], [8.394, 4.509, 5.045], [8.338, 4.94, 8.295], [3.43, 1.327, 7.244], [1.965, 6.646, 8.529], [0.536, 7.417, 8.586], [8.307, 7.22, 13.831], [4.382, 4.26, 7.847], [9.34, 4.163, 9.303], [0.031, 8.687, 7.716], [7.431, 8.528, 7.292], [2.462, 9.832, 9.48], [3.53, 8.774, 11.488], [5.766, 7.215, 10.791], [0.649, 3.451, 5.967], [0.347, 5.81, 5.256], [7.292, 9.951, 9.794], [4.195, 2.248, 6.156], [9.213, 5.822, 5.572], [9.158, 5.789, 7.198], [5.578, 1.693, 11.162], [9.852, 1.128, 5.723], [5.826, 1.767, 15.88], [1.402, 2.32, 11.739], [8.248, 0.815, 5.896], [3.086, 7.684, 7.911], [8.273, 8.459, 5.877], [10.147, 2.132, 7.999], [9.877, 5.995, 16.344], [4.531, 3.263, 9.125], [3.798, 1.894, 8.716], [8.091, 0.451, 10.852], [2.378, 0.985, 11.566], [3.712, 6.055, 11.885], [9.715, 0.172, 21.429], [5.792, 9.008, 22.13], [8.082, 0.652, 14.472], [4.518, 1.866, 23.327], [5.991, 5.329, 21.817], [7.361, 3.389, 13.986], [10.115, 7.054, 21.16], [9.333, 3.604, 19.004], [2.553, 7.212, 13.745], [0.834, 5.514, 15.737], [7.684, 9.426, 16.632], [3.411, 6.891, 23.073], [4.895, 3.568, 18.038], [1.623, 3.542, 21.634], [5.885, 1.796, 21.787], [8.345, 0.129, 22.965], [0.953, 5.538, 21.617], [3.191, -0.572, 14.399], [0.722, 3.141, 15.59], [7.017, 9.169, 18.755], [3.171, 3.544, 22.936], [3.972, 8.846, 23.522], [9.525, 2.92, 21.044], [5.39, 5.259, 19.599], [0.552, 1.74, 21.894], [1.554, 8.44, 17.858], [6.59, 7.277, 22.618], [7.44, 5.116, 23.314], [4.377, 3.449, 21.291], [6.905, 3.514, 21.41], [2.707, 1.776, 19.496], [9.305, 8.65, 22.927], [1.716, 7.486, 22.164], [2.89, 6.394, 15.64], [5.436, 8.887, 19.992], [3.85, 0.115, 19.411], [6.368, 1.88, 18.049], [8.566, 6.75, 22.488], [10.726, 0.318, 15.46], [9.714, 1.799, 23.446], [2.396, -0.239, 17.378], [2.04, 1.874, 23.499], [2.141, 5.3, 23.378], [1.695, -0.117, 21.958], [2.916, 8.737, 19.444], [9.264, 6.904, 19.266], [9.156, 10.28, 11.786], [2.717, 5.434, 19.98], [10.802, 8.979, 21.365], [4.444, 6.919, 21.415], [7.862, 5.993, 20.723], [1.104, 1.54, 16.706], [6.728, 9.686, 23.704], [3.55, 3.638, 19.538], [1.593, 8.199, 15.77], [7.651, 0.567, 18.586], [8.312, 8.542, 20.026], [4.104, 7.056, 19.374], [4.037, 0.343, 16.005], [10.399, 5.126, 19.723], [8.477, 3.442, 22.812], [5.357, 1.596, 19.748], [7.008, 0.067, 21.4], [10.294, 7.245, 17.329], [10.79, 8.62, 19.368], [7.238, 1.881, 23.295], [9.87, 5.175, 22.824], [4.394, 0.069, 21.451], [4.596, 5.157, 23.336], [10.029, 0.209, 13.557], [3.27, 0.265, 23.098], [8.187, 2.487, 16.519], [5.508, 7.445, 14.435], [0.825, 9.259, 13.073], [2.779, 4.452, 15.305], [5.208, 7.79, 13.178], [6.498, 6.683, 17.658], [5.762, 9.879, 14.909], [4.989, 2.61, 12.406], [1.447, 4.243, 15.5], [10.581, 2.312, 18.259], [2.821, 6.846, 17.645], [4.683, 7.165, 15.428], [1.997, 8.74, 14.172], [7.358, 2.122, 15.19], [7.729, 7.236, 17.893], [5.172, 4.92, 13.913], [6.297, 5.388, 17.354], [9.112, 6.292, 14.887], [5.05, 0.07, 17.753], [3.021, 1.911, 16.17], [7.195, 3.627, 18.757], [5.985, 4.517, 18.436], [7.359, 9.49, 15.057], [5.492, 7.576, 17.926], [5.994, 3.952, 12.984]]}, "run_times": ["melt and quench of 2 cells with the learned potential PET-MAD, 64 runs (168 atoms): 3,073 to 8,856 s each on 4 vCPUs (AMD EPYC, Intel Xeon).", "r²SCAN relaxation, 128 runs (168 atoms): 133 to 904 s each on 16 vCPUs (AMD EPYC, Intel Xeon).", "HSE06 single point, 4 runs (168 atoms): 426 to 1,150 s each on 16 vCPUs (AMD EPYC, Intel Xeon)."]}